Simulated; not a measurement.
{"formula": "Ti2Ir3Al2", "space_group": "R-3m", "property": "Bader charges", "method": {"name": "r²SCAN, with Bader's analysis of the density", "program": "our DFT code", "known_error": "In our tests on over 100 crystals, our DFT code's and VASP's mean charges of an element differed by 0.01 e in the median, and by about 0.3 e at most, in perchlorates, where our DFT code's match a calculation with all the electrons."}, "notes": ["Sites are numbered by element in the order of the structure's list, and are given only where an element's atoms differ by 0.05 e or more.", "A Bader charge is not an oxidation state: in a salt it's usually smaller, and in an alloy it also counts how the atoms share the space.", "Our own script averages the atoms' charges, and gives any maximum of the density on a bond between two like atoms of a non-metal or metalloid to those atoms.", "Electrons between the atoms, as in an electride, count as an atom's unless the density has a maximum there.", "The values leave out spin–orbit coupling."], "values": {"mean_charges_e": {"Ti": 1.55, "Ir": -2.43, "Al": 2.1}, "charges_of_unlike_sites_e": {"Ir1": -2.14, "Ir2": -2.58}, "mean_basin_volumes_Å3": {"Ti": 9.9, "Ir": 26.1, "Al": 5.3}}, "structure": {"cell": {"a": 4.243, "c": 20.949}, "sites": [["Ti", "6c", 0, 0, 0.1268], ["Ir", "3a", 0, 0, 0], ["Ir", "6c", 0, 0, 0.2492], ["Al", "6c", 0, 0, 0.3794]], "relaxed_in": "r²SCAN", "starting_structure": "a calculated one from the Alexandria database"}, "ground_state": {"method": "r²SCAN", "program": "our DFT code", "energy_above_hull_meV_per_atom": 75, "magnetic_order": "none"}, "run_times": {"this_property": ["Our DFT code, r²SCAN single point with Bader charges (7 atoms, 864 k-points): 19 s on 4 vCPUs (AMD EPYC)."]}}